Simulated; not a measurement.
{"formula": "KLa2CuS4", "space_group": "Cmcm", "property": "band gap", "method": {"name": "HSE06, without phonons or spin–orbit coupling, but for the values that name the coupling", "program": "dft", "known_error": "In our tests on 80 compounds of Cu or Ag, HSE06 missed the measured gap by 0.35 eV on average, and was usually too narrow."}, "notes": ["Coordinates of k are in the reciprocal axes of the conventional cell."], "values": {"band_gap_eV": 2.02, "gap_type": "indirect", "valence_top_at": "Γ", "conduction_bottom_at": "zone-boundary point k = (0, 1, 0)", "least_direct_gap_eV": 2.05, "least_direct_gap_at": "zone-boundary point k = (0, 1, 0)", "band_gap_with_spin_orbit_eV": 1.99}, "structure": {"cell": {"a": 4.128, "b": 14.053, "c": 14.072}, "sites": [["K", "4c", 0, 0.1056, 0.25], ["La", "8f", 0, 0.3653, 0.0615], ["Cu", "4c", 0, 0.8361, 0.25], ["S", "4a", 0, 0, 0], ["S", "4c", 0, 0.4283, 0.25], ["S", "8f", 0, 0.2632, 0.6177]], "relaxed_in": "r²SCAN+rVV10", "starting_structure": "a calculated one from the Alexandria database"}, "ground_state": {"method": "r²SCAN+rVV10", "program": "dft", "energy_above_hull_meV_per_atom": 12, "band_gap_eV": 1.28, "magnetic_order": "none"}, "notes_on_the_results": {"notes": ["The gap with spin–orbit coupling is HSE06's, less the 0.03 eV that the coupling takes from the gap in r²SCAN on this structure."]}, "run_times": {"this_property": ["HSE06 single point with band energies (16 atoms, 40 k-points, bands at 2 k-points): 32 s on 32 vCPUs (Intel Xeon).", "r²SCAN single point, 2 runs (16 atoms): 16 s (24 k-points) and 29 s (96 k-points) on 4 vCPUs (Intel Xeon).", "r²SCAN single point with band energies (16 atoms, 24 k-points, bands at 60 k-points): 9 s on 16 vCPUs (AMD EPYC).", "r²SCAN single point with band energies (16 atoms, 24 k-points, bands at 10 k-points): 18 s on 4 vCPUs (Intel Xeon).", "r²SCAN+SOC single point with band energies (16 atoms, 24 k-points, with a search for the band edges over many further k-points): 20 s on 16 vCPUs (Intel Xeon).", "Together these used 29 vCPU-minutes.", "Of these, the runs added for a study of the band edges with spin–orbit coupling (methods run: r²SCAN, r²SCAN+SOC) used 12 vCPU-minutes.", "A calculation may also rest on runs that weren't added for it."]}}